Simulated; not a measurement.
{"series": "Responses to fields and strains: AlN with 16 Lu on cation sites, in a cell of 48 formula units, as a film", "what_changes": "the strain", "about": "These values are gathered from the members' own records, and the series may have further members that aren't given here. A pair of members is compared in the methods that have both. The methods disagree on it if two put it in opposite orders, each by more than any stated margin, and it's otherwise too close to tell if one is within that margin. Signs are counted likewise. A percentage is null where the mean size is within the margin. Agreement between methods doesn't show that they're right.", "quantities": [{"quantity": "the wurtzite phase's static permittivity along c", "methods_and_checks": ["DFT, for one domain at 0 K, from structures that the learned potential PET-MAD proposed. Each functional has its own relaxations. Against measurements, the static permittivity of stress-free cells in r²SCAN+rVV10 had errors of −35 to +15% (9 values) in AlN and its alloys."], "members": [{"member": "-3%", "r²SCAN+rVV10": 10.79, "r²SCAN": 10.83, "PBEsol": 11.43, "LDA": 11.19}, {"member": "-2%", "r²SCAN+rVV10": 11.12, "r²SCAN": 11.16, "PBEsol": 11.78, "LDA": 11.54}, {"member": "-1%", "r²SCAN+rVV10": 11.57, "r²SCAN": 11.6, "PBEsol": 12.27, "LDA": 12.01}, {"member": "0%", "r²SCAN+rVV10": 12.13, "r²SCAN": 12.15, "PBEsol": 12.89, "LDA": 12.62}, {"member": "1%", "r²SCAN+rVV10": 12.77, "r²SCAN": 12.79, "PBEsol": 13.64, "LDA": 13.35}, {"member": "2%", "r²SCAN+rVV10": 13.47, "r²SCAN": 13.48, "PBEsol": 14.49, "LDA": 14.19}, {"member": "3%", "r²SCAN+rVV10": 14.18, "r²SCAN": 14.17, "PBEsol": 15.41, "LDA": 15.1}], "agreement": {"margin": 0.05, "all methods": {"on_each_member's_sign": {"agree": 7, "disagree": 0}, "on_each_pair's_order": {"agree": 21, "disagree": 0}}, "r²SCAN against r²SCAN+rVV10": {"on_each_member's_sign": {"agree": 7, "disagree": 0}, "on_each_pair's_order": {"agree": 21, "disagree": 0}, "mean_difference": 0.0214, "mean_absolute_difference_as_percent_of_the_mean_size": 0.2, "mean_absolute_difference_in_changes_between_members_as_percent_of_their_mean_size": 1.4}, "PBEsol against r²SCAN+rVV10": {"on_each_member's_sign": {"agree": 7, "disagree": 0}, "on_each_pair's_order": {"agree": 21, "disagree": 0}, "mean_difference": 0.84, "mean_absolute_difference_as_percent_of_the_mean_size": 6.8, "mean_absolute_difference_in_changes_between_members_as_percent_of_their_mean_size": 16.6}, "LDA against r²SCAN+rVV10": {"on_each_member's_sign": {"agree": 7, "disagree": 0}, "on_each_pair's_order": {"agree": 21, "disagree": 0}, "mean_difference": 0.567, "mean_absolute_difference_as_percent_of_the_mean_size": 4.6, "mean_absolute_difference_in_changes_between_members_as_percent_of_their_mean_size": 14.3}}}, {"quantity": "the wurtzite phase's e33, in C/m²", "methods_and_checks": ["DFT, for one domain at 0 K, from structures that the learned potential PET-MAD proposed. Each functional has its own relaxations. Against measurements, the constants e of stress-free cells in r²SCAN+rVV10 had errors of −13 to +24% (14 values) in AlN and its alloys."], "members": [{"member": "-3%", "r²SCAN+rVV10": 1.31, "r²SCAN": 1.25, "PBEsol": 1.36, "LDA": 1.42}, {"member": "-2%", "r²SCAN+rVV10": 1.59, "r²SCAN": 1.52, "PBEsol": 1.64, "LDA": 1.71}, {"member": "-1%", "r²SCAN+rVV10": 1.88, "r²SCAN": 1.81, "PBEsol": 1.94, "LDA": 2.03}, {"member": "0%", "r²SCAN+rVV10": 2.16, "r²SCAN": 2.09, "PBEsol": 2.25, "LDA": 2.35}, {"member": "1%", "r²SCAN+rVV10": 2.43, "r²SCAN": 2.36, "PBEsol": 2.56, "LDA": 2.66}, {"member": "2%", "r²SCAN+rVV10": 2.68, "r²SCAN": 2.61, "PBEsol": 2.85, "LDA": 2.96}, {"member": "3%", "r²SCAN+rVV10": 2.92, "r²SCAN": 2.85, "PBEsol": 3.14, "LDA": 3.25}], "agreement": {"margin": 0.015, "all methods": {"on_each_member's_sign": {"agree": 7, "disagree": 0}, "on_each_pair's_order": {"agree": 21, "disagree": 0}}, "r²SCAN against r²SCAN+rVV10": {"on_each_member's_sign": {"agree": 7, "disagree": 0}, "on_each_pair's_order": {"agree": 21, "disagree": 0}, "mean_difference": -0.0686, "mean_absolute_difference_as_percent_of_the_mean_size": 3.2, "mean_absolute_difference_in_changes_between_members_as_percent_of_their_mean_size": 0.4}, "PBEsol against r²SCAN+rVV10": {"on_each_member's_sign": {"agree": 7, "disagree": 0}, "on_each_pair's_order": {"agree": 21, "disagree": 0}, "mean_difference": 0.11, "mean_absolute_difference_as_percent_of_the_mean_size": 5.1, "mean_absolute_difference_in_changes_between_members_as_percent_of_their_mean_size": 10.8}, "LDA against r²SCAN+rVV10": {"on_each_member's_sign": {"agree": 7, "disagree": 0}, "on_each_pair's_order": {"agree": 21, "disagree": 0}, "mean_difference": 0.201, "mean_absolute_difference_as_percent_of_the_mean_size": 9.4, "mean_absolute_difference_in_changes_between_members_as_percent_of_their_mean_size": 14.0}}}, {"quantity": "the wurtzite phase's d33 with its plane clamped, in pm/V", "methods_and_checks": ["DFT, for one domain at 0 K, from structures that the learned potential PET-MAD proposed. Each functional has its own relaxations. Against measurements, the constants d of stress-free cells in r²SCAN+rVV10 had errors of −22 to +28% (9 values) in AlN and its alloys."], "members": [{"member": "-3%", "r²SCAN+rVV10": 4.47, "r²SCAN": 4.28, "PBEsol": 4.96, "LDA": 4.96}, {"member": "-2%", "r²SCAN+rVV10": 5.88, "r²SCAN": 5.65, "PBEsol": 6.56, "LDA": 6.56}, {"member": "-1%", "r²SCAN+rVV10": 7.56, "r²SCAN": 7.27, "PBEsol": 8.51, "LDA": 8.52}, {"member": "0%", "r²SCAN+rVV10": 9.46, "r²SCAN": 9.12, "PBEsol": 10.81, "LDA": 10.81}, {"member": "1%", "r²SCAN+rVV10": 11.48, "r²SCAN": 11.12, "PBEsol": 13.38, "LDA": 13.34}, {"member": "2%", "r²SCAN+rVV10": 13.58, "r²SCAN": 13.21, "PBEsol": 16.2, "LDA": 16.07}, {"member": "3%", "r²SCAN+rVV10": 15.86, "r²SCAN": 15.43, "PBEsol": 19.43, "LDA": 19.28}], "agreement": {"margin": 0.05, "all methods": {"on_each_member's_sign": {"agree": 7, "disagree": 0}, "on_each_pair's_order": {"agree": 21, "disagree": 0}}, "r²SCAN against r²SCAN+rVV10": {"on_each_member's_sign": {"agree": 7, "disagree": 0}, "on_each_pair's_order": {"agree": 21, "disagree": 0}, "mean_difference": -0.316, "mean_absolute_difference_as_percent_of_the_mean_size": 3.2, "mean_absolute_difference_in_changes_between_members_as_percent_of_their_mean_size": 2.0}, "PBEsol against r²SCAN+rVV10": {"on_each_member's_sign": {"agree": 7, "disagree": 0}, "on_each_pair's_order": {"agree": 21, "disagree": 0}, "mean_difference": 1.65, "mean_absolute_difference_as_percent_of_the_mean_size": 16.9, "mean_absolute_difference_in_changes_between_members_as_percent_of_their_mean_size": 26.3}, "LDA against r²SCAN+rVV10": {"on_each_member's_sign": {"agree": 7, "disagree": 0}, "on_each_pair's_order": {"agree": 21, "disagree": 0}, "mean_difference": 1.61, "mean_absolute_difference_as_percent_of_the_mean_size": 16.5, "mean_absolute_difference_in_changes_between_members_as_percent_of_their_mean_size": 24.9}}}, {"quantity": "the wurtzite phase's thickness coupling kt², in %", "methods_and_checks": ["DFT, for one domain at 0 K, from structures that the learned potential PET-MAD proposed. Each functional has its own relaxations. Against measurements, the coupling of stress-free cells in r²SCAN+rVV10 had errors of −4 to +94% (7 values) in AlN and its alloys."], "members": [{"member": "-3%", "r²SCAN+rVV10": 5.8, "r²SCAN": 5.3, "PBEsol": 6.2, "LDA": 6.6}, {"member": "-2%", "r²SCAN+rVV10": 8.7, "r²SCAN": 8.0, "PBEsol": 9.3, "LDA": 9.9}, {"member": "-1%", "r²SCAN+rVV10": 12.2, "r²SCAN": 11.4, "PBEsol": 13.2, "LDA": 14.0}, {"member": "0%", "r²SCAN+rVV10": 16.0, "r²SCAN": 15.1, "PBEsol": 17.6, "LDA": 18.5}, {"member": "1%", "r²SCAN+rVV10": 19.8, "r²SCAN": 18.8, "PBEsol": 22.1, "LDA": 23.1}, {"member": "2%", "r²SCAN+rVV10": 23.4, "r²SCAN": 22.4, "PBEsol": 26.5, "LDA": 27.4}, {"member": "3%", "r²SCAN+rVV10": 26.9, "r²SCAN": 25.9, "PBEsol": 30.9, "LDA": 31.9}], "agreement": {"margin": 0.15, "all methods": {"on_each_member's_sign": {"agree": 7, "disagree": 0}, "on_each_pair's_order": {"agree": 21, "disagree": 0}}, "r²SCAN against r²SCAN+rVV10": {"on_each_member's_sign": {"agree": 7, "disagree": 0}, "on_each_pair's_order": {"agree": 21, "disagree": 0}, "mean_difference": -0.843, "mean_absolute_difference_as_percent_of_the_mean_size": 5.2, "mean_absolute_difference_in_changes_between_members_as_percent_of_their_mean_size": 2.3}, "PBEsol against r²SCAN+rVV10": {"on_each_member's_sign": {"agree": 7, "disagree": 0}, "on_each_pair's_order": {"agree": 21, "disagree": 0}, "mean_difference": 1.86, "mean_absolute_difference_as_percent_of_the_mean_size": 11.5, "mean_absolute_difference_in_changes_between_members_as_percent_of_their_mean_size": 17.0}, "LDA against r²SCAN+rVV10": {"on_each_member's_sign": {"agree": 7, "disagree": 0}, "on_each_pair's_order": {"agree": 21, "disagree": 0}, "mean_difference": 2.66, "mean_absolute_difference_as_percent_of_the_mean_size": 16.5, "mean_absolute_difference_in_changes_between_members_as_percent_of_their_mean_size": 19.6}}}, {"quantity": "the wurtzite phase's C33, in GPa", "methods_and_checks": ["DFT, for one domain at 0 K, from structures that the learned potential PET-MAD proposed. Each functional has its own relaxations. Against measurements, the stiffness of stress-free cells in r²SCAN+rVV10 had errors of −16 to +14% (19 values) in AlN and its alloys."], "members": [{"member": "-3%", "r²SCAN+rVV10": 294.0, "r²SCAN": 293.0, "PBEsol": 274.0, "LDA": 286.0}, {"member": "-2%", "r²SCAN+rVV10": 270.0, "r²SCAN": 270.0, "PBEsol": 250.0, "LDA": 261.0}, {"member": "-1%", "r²SCAN+rVV10": 248.0, "r²SCAN": 249.0, "PBEsol": 228.0, "LDA": 238.0}, {"member": "0%", "r²SCAN+rVV10": 228.0, "r²SCAN": 229.0, "PBEsol": 209.0, "LDA": 217.0}, {"member": "1%", "r²SCAN+rVV10": 212.0, "r²SCAN": 213.0, "PBEsol": 191.0, "LDA": 199.0}, {"member": "2%", "r²SCAN+rVV10": 198.0, "r²SCAN": 198.0, "PBEsol": 176.0, "LDA": 184.0}, {"member": "3%", "r²SCAN+rVV10": 184.0, "r²SCAN": 185.0, "PBEsol": 162.0, "LDA": 169.0}], "agreement": {"margin": 1.5, "all methods": {"on_each_member's_sign": {"agree": 7, "disagree": 0}, "on_each_pair's_order": {"agree": 21, "disagree": 0}}, "r²SCAN against r²SCAN+rVV10": {"on_each_member's_sign": {"agree": 7, "disagree": 0}, "on_each_pair's_order": {"agree": 21, "disagree": 0}, "mean_difference": 0.429, "mean_absolute_difference_as_percent_of_the_mean_size": 0.3, "mean_absolute_difference_in_changes_between_members_as_percent_of_their_mean_size": 1.8}, "PBEsol against r²SCAN+rVV10": {"on_each_member's_sign": {"agree": 7, "disagree": 0}, "on_each_pair's_order": {"agree": 21, "disagree": 0}, "mean_difference": -20.6, "mean_absolute_difference_as_percent_of_the_mean_size": 8.8, "mean_absolute_difference_in_changes_between_members_as_percent_of_their_mean_size": 2.7}, "LDA against r²SCAN+rVV10": {"on_each_member's_sign": {"agree": 7, "disagree": 0}, "on_each_pair's_order": {"agree": 21, "disagree": 0}, "mean_difference": -11.4, "mean_absolute_difference_as_percent_of_the_mean_size": 4.9, "mean_absolute_difference_in_changes_between_members_as_percent_of_their_mean_size": 6.7}}}]}